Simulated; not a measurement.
{"formula": "Ca2NiPt3Sb4", "space_group": "P-4m2", "property": "Mössbauer parameters", "of": {"nucleus": "121Sb"}, "method": {"name": "r²SCAN", "program": "dft", "known_error": "In our tests its isomer shifts missed 16 measured ones by 0.5 mm/s on average, and its quadrupole couplings missed 83 measured ones of various elements, three of them Sb's, by 10% in the median."}, "notes": ["The parameters are for atoms at rest. Velocities are for the γ ray of 37.13 keV. The coupling is eQVzz, for the ground level's tabulated quadrupole moment Q of −543 mb (Stone, IAEA, INDC(NDS)-0833, 2021). A site's number counts its element's sites in the structure's order.", "The isomer shift is against InSb, from the density at the nucleus by a straight line that is fitted to the measured shifts of 16 sites. In our tests that line put InSb itself at +0.47 mm/s, and not at zero. How well it ranks similar crystals hasn't been tested.", "Spin–orbit coupling is left out, which can move the gradients at and beside Pt and Sb. In our tests it moved some heavy elements' by next to nothing, and Bi's in Bi₂Se₃ by over half."], "values": {"sites": {"Sb1": {"isomer_shift_mm_per_s": -0.76, "quadrupole_coupling_mm_per_s": 5.69, "Vzz_1e21_V_per_m2": -13.0, "asymmetry": 0, "Vzz_axis": "along c"}, "Sb2": {"isomer_shift_mm_per_s": -0.74, "quadrupole_coupling_mm_per_s": 5.88, "Vzz_1e21_V_per_m2": -13.4, "asymmetry": 0, "Vzz_axis": "along c"}, "Sb3": {"isomer_shift_mm_per_s": 2.11, "quadrupole_coupling_mm_per_s": 1.52, "Vzz_1e21_V_per_m2": -3.47, "asymmetry": 0.52, "Vzz_axis": "at right angles to c"}}, "mean_isomer_shift_mm_per_s": 0.68}, "structure": {"cell": {"a": 4.53, "c": 10.77}, "sites": [["Ca", "2g", 0, 0.5, 0.2299], ["Ni", "1a", 0, 0, 0], ["Pt", "1b", 0.5, 0.5, 0], ["Pt", "2g", 0, 0.5, 0.6342], ["Sb", "1c", 0.5, 0.5, 0.5], ["Sb", "1d", 0, 0, 0.5], ["Sb", "2g", 0, 0.5, 0.8754]], "relaxed_in": "r²SCAN", "starting_structure": "a calculated one from the Alexandria database"}, "ground_state": {"method": "r²SCAN", "program": "dft", "energy_above_hull_meV_per_atom": 112, "magnetic_order": "none"}, "notes_on_the_results": {"notes": ["By Löwdin's projections, Sb1's valence shell holds 1.70 s and 3.37 p electrons, of which the p orbital along the axis of Vzz holds 1.27 electrons, and the two across it 1.05 each on average; Sb2's valence shell holds 1.70 s and 3.37 p electrons, of which the p orbital along the axis of Vzz holds 1.27 electrons, and the two across it 1.05 each on average; Sb3's valence shell holds 1.58 s and 3.73 p electrons, of which the p orbital along the axis of Vzz holds 1.30 electrons, and the two across it 1.22 each on average. These counts move charge from anions to cations, so they compare only between sites with like neighbours, and to about 0.03 electron. In our tests such counts followed large changes of a gradient, but not always those of about 10%. In a few test crystals an s electron was worth about −19 mm/s of shift, and a p electron +1."]}, "run_times": {"this_property": ["r²SCAN single point with electric field gradients (10 atoms, 1,800 k-points): 54 s on 16 vCPUs (Intel Xeon).", "r²SCAN single point with electric field gradients (10 atoms, 784 k-points): 98 s on 4 vCPUs (Intel Xeon).", "r²SCAN single point (10 atoms, 384 k-points): 69 s on 4 vCPUs (Intel Xeon).", "Together these used 26 vCPU-minutes."]}}